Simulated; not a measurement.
{"formula": "Cs3Mn3V4O16", "space_group": "P-1", "property": "Bader charges", "method": {"name": "r²SCAN+U (U = 1.7 eV on Mn and 1 eV on V), with Bader's analysis of the density", "program": "our DFT code", "known_error": "In our tests on over 100 crystals, our DFT code's and VASP's mean charges of an element differed by 0.01 e in the median, and by about 0.3 e at most, in perchlorates, where our DFT code's match a calculation with all the electrons."}, "notes": ["Sites are numbered by element in the order of the structure's list, and are given only where an element's atoms differ by 0.05 e or more.", "A Bader charge is not an oxidation state: in a salt it's usually smaller, and in an alloy it also counts how the atoms share the space.", "Our own script averages the atoms' charges, and gives any maximum of the density on a bond between two like atoms of a non-metal or metalloid to those atoms.", "The remaining notes are on the crystal's structure and ground state.", "In our tests on oxides, the gap in r²SCAN with a U missed measured ones by 0.5 eV on average, and was about as often too wide as too narrow.", "r²SCAN+U can choose the wrong magnetic order, or give one to a crystal that really has none."], "caution": "The crystal's structure or ground state is in some doubt; see the notes after the results.", "structure": {"cell": {"a": 5.208, "b": 7.494, "c": 11.545, "alpha": 77.85, "beta": 89.85, "gamma": 82.47}, "sites": [["Cs", "1a", 0, 0, 0], ["Cs", "2i", 0.1223, 0.261, 0.4829], ["Mn", "1e", 0.5, 0.5, 0], ["Mn", "2i", 0.0095, 0.4399, 0.1314], ["V", "2i", 0.4708, 0.8669, 0.7676], ["V", "2i", 0.4747, 0.328, 0.7631], ["O", "2i", 0.1714, 0.4536, 0.746], ["O", "2i", 0.1958, 0.3876, 0.9922], ["O", "2i", 0.2132, 0.2359, 0.2332], ["O", "2i", 0.3041, 0.7292, 0.8705], ["O", "2i", 0.3408, 0.6049, 0.1304], ["O", "2i", 0.3453, 0.8942, 0.6347], ["O", "2i", 0.3839, 0.6389, 0.3634], ["O", "2i", 0.4533, 0.0858, 0.8115]], "relaxed_in": "r²SCAN+U (U = 1.7 eV on Mn and 1 eV on V)", "starting_structure": "a measured one from the Crystallography Open Database"}, "values": {"mean_charges_e": {"Cs": 0.91, "Mn": 1.87, "V": 2.27, "O": -1.09}, "charges_of_unlike_sites_e": {"O1": -1.09, "O2": -1.15, "O3": -1.11, "O4": -1.14, "O5": -1.15, "O6": -0.97, "O7": -0.93, "O8": -1.16}, "mean_basin_volumes_Å3": {"Cs": 35.6, "Mn": 7.9, "V": 7.7, "O": 16.7}}, "ground_state": {"method": "r²SCAN+U", "program": "our DFT code", "energy_above_hull_meV_per_atom": 0, "magnetic_order": "ferromagnetic", "kind_of_order_is_decided_in_this_method": false}, "notes_on_the_results": {"notes": ["The basins leave out 2% of the cell, where the density is under 0.001 electrons per bohr³.", "The remaining notes are on the crystal's structure and ground state.", "The magnetic order is undecided, since the lowest states are too close to rank with confidence."]}, "run_times": {"this_property": ["Our DFT code, r²SCAN+U single point with Bader charges (26 atoms, 112 k-points, spin-polarised): 89 s on 16 vCPUs (AMD EPYC)."]}}